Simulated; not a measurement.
{"formula": "Fe2CoGa", "space_group": "F-43m", "property": "relaxed structure and ground state", "method": {"name": "rVV10", "program": "VASP 6.6.1", "in_general": "The crystal is relaxed with density functional theory in VASP, a plane-wave PAW code, using rVV10, a nonlocal van der Waals functional, with spin. DFT starts from a learned potential's guess (PET-MAD or PET-OMat) where that lies near the starting structure, and from the starting structure too where the guess goes far. A few collinear magnetic orders are tried wherever a moment survives, and the relaxation keeps the starting symmetry unless such an order lowers it. All this is at 0 K, for perfectly ordered crystals, without zero-point energy, spin–orbit coupling or a Hubbard U. VASP gives the energies, forces and stresses, and our own optimiser moves the atoms and the cell, with the stress corrected for the finite cutoff.", "caveats": ["This functional's exchange is a GGA's, which makes a magnetic insulator's gap far too narrow, or closes it. In our test rev-vdW-DF2 gave NiCl₂ 1.0 eV, where HSE06 gave 4.2."]}, "notes": ["This functional's exchange is a GGA's, which makes a magnetic insulator's gap far too narrow, or closes it. In our test rev-vdW-DF2 gave NiCl₂ 1.0 eV, where HSE06 gave 4.2."], "values": {"volume_Å3_per_atom": 11.86, "density_g_per_cm3": 8.41, "formation_energy_eV_per_atom": -0.111, "band_gap_eV": 0.0, "magnetic_order": "ferromagnetic", "net_spin_moment_μB_per_formula_unit": 5.1, "largest_atomic_spin_moment_μB": 2.52}, "structure": {"cell": {"a": 5.747}, "sites": [["Fe", "4a", 0, 0, 0], ["Fe", "4c", 0.25, 0.25, 0.25], ["Co", "4b", 0.5, 0.5, 0.5], ["Ga", "4d", 0.75, 0.75, 0.75]], "relaxed_in": "rVV10", "starting_structure": "a calculated one from the Materials Project", "before_relaxation": {"space_group": "F-43m", "cell": {"a": 5.711}, "sites": [["Fe", "4a", 0, 0, 0], ["Fe", "4c", 0.25, 0.25, 0.25], ["Co", "4b", 0.5, 0.5, 0.5], ["Ga", "4d", 0.75, 0.75, 0.75]]}}, "notes_on_the_results": {"notes": ["Relaxed Fe₂CoGa: space group F-43m, 4 atoms in the primitive cell, 11.86 Å³ per atom, 8.41 g/cm³", "Neighbours: Fe1 has 4 Fe at 2.49 Å, 4 Ga at 2.49 Å and 6 Co at 2.87 Å. Fe2 has 4 Fe at 2.49 Å, 4 Co at 2.49 Å and 6 Ga at 2.87 Å. Co has 10 Fe (4 at 2.49 and 6 at 2.87 Å) and 4 Ga at 2.49 Å. Ga has 10 Fe (4 at 2.49 and 6 at 2.87 Å) and 4 Co at 2.49 Å.", "Formation energy: −0.111 eV per atom, from ferromagnetic bcc Fe (space group Im-3m), ferromagnetic hcp Co (space group P6_3/mmc) and α-Ga (space group Cmce).", "Magnetism: ferromagnetic, with a net moment of 5.10 μB per formula unit (μ₀M = 1.252 T). The moments within atomic spheres, whose radii are about 0.4 of each atom's shortest bond and so grow with it, are Fe1 1.69, Fe2 2.52, Co 1.11, Ga −0.05 μB.", "This is the lowest state found from 17 collinear starts. On the structure relaxed from parallel spins, rougher runs with fewer k-points give the states these energies in meV per Fe or Co atom, by the share of pairs that are opposed: parallel, 0; 1/4 of Fe1–Fe2 at 2.49 Å and 1/3 of Co–Fe1 at 2.87 Å, +75; 1/4 of Fe1–Fe2 at 2.49 Å and half of Co–Fe1 at 2.87 Å, +77. With each relaxed and with the full k-points, the best other state lies 76 meV per Fe or Co atom higher. The list leaves out further states, from +116 up.", "Band gap (rVV10): none, so it is a metal. The density of states at the Fermi level, averaged over about 0.1 eV, is 0.90 per eV per atom. Its spin polarisation is 36%, in favour of the minority spin."]}, "run_times": {"this_calculation": ["The learned potential PET-OMat, first guess at the structure, which DFT may not use (4 atoms): 11 s on 4 vCPUs (AMD EPYC).", "VASP, rVV10 single point, 20 runs: from 22 s (4 atoms, 5×5×5 k-mesh, spin-polarised, light settings) to 51 min (8 atoms, 256 k-points, spin-polarised, light settings) on 16 vCPUs, summing to 2.3 h.", "VASP, rVV10 single point (16 atoms, 128 k-points, spin-polarised, light settings): 33 min on 32 vCPUs (Intel Xeon).", "The learned potential PET-OMat, finite-difference Hessian to precondition DFT's relaxation, 4 runs: from 7 s to 8 s (both of those: 4 atoms) on 4 vCPUs, summing to 29 s.", "VASP, rVV10 relaxation, 4 runs (spin-polarised): from 2.3 min (4 atoms, 432 k-points, 3 steps) to 8.3 min (8 atoms, 242 k-points, 4 steps) on 16 vCPUs, summing to 24 min.", "VASP, rVV10 single point with band energies (4 atoms, 13×13×13 k-mesh, bands at 96 k-points, spin-polarised): 80 s on 16 vCPUs (Intel Xeon).", "Together these used 62 vCPU-hours."]}}